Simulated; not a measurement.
{"formula": "SiC", "space_group": "R3m", "property": "large polarons", "method": {"name": "r²SCAN, by Fröhlich's model and Feynman's solution of it, from the band masses, the Born charges and the vibrations at Γ", "program": "dft", "known_error": "In our tests on six simple semiconductors and halides, the electrons' coupling lay within 20% of the value that follows from measurements in five (listed by Devreese, arXiv:cond-mat/0004497) and was half of it in CuCl (whose measured phonon we took from memory), and holes, edges of d or f bands and compounds of Pb, Bi or Po weren't tested."}, "notes": ["Masses are in electron masses, at the polar phonons' energy from each band edge, and α is the Fröhlich coupling. The model leaves out short-range forces, which can trap a carrier whatever its α.", "Here k is in the reciprocal vectors of the cell that is given.", "The remaining notes are on the crystal's structure and ground state.", "The gap in r²SCAN is typically 20 to 30% too narrow, by our tests."], "values": {"electron_frohlich_coupling": 0.441, "electron_polaron_binding_meV": 54, "electron_polaron_mass_m_e": 0.6, "hole_frohlich_coupling": null, "hole_polaron_binding_meV": null, "hole_polaron_mass_m_e": null, "mean_longitudinal_polar_phonon_meV": 121}, "structure": {"cell": {"a": 3.078, "c": 128.413}, "sites": [["Si", "3a", 0, 0, 0], ["Si", "3a", 0, 0, 0.0392], ["Si", "3a", 0, 0, 0.0785], ["Si", "3a", 0, 0, 0.1569], ["Si", "3a", 0, 0, 0.1961], ["Si", "3a", 0, 0, 0.2745], ["Si", "3a", 0, 0, 0.3137], ["Si", "3a", 0, 0, 0.3922], ["Si", "3a", 0, 0, 0.451], ["Si", "3a", 0, 0, 0.5098], ["Si", "3a", 0, 0, 0.5686], ["Si", "3a", 0, 0, 0.6275], ["Si", "3a", 0, 0, 0.6863], ["Si", "3a", 0, 0, 0.7647], ["Si", "3a", 0, 0, 0.804], ["Si", "3a", 0, 0, 0.8824], ["Si", "3a", 0, 0, 0.9216], ["C", "3a", 0, 0, 0.0147], ["C", "3a", 0, 0, 0.0539], ["C", "3a", 0, 0, 0.0932], ["C", "3a", 0, 0, 0.1716], ["C", "3a", 0, 0, 0.2108], ["C", "3a", 0, 0, 0.2892], ["C", "3a", 0, 0, 0.3285], ["C", "3a", 0, 0, 0.4069], ["C", "3a", 0, 0, 0.4658], ["C", "3a", 0, 0, 0.5246], ["C", "3a", 0, 0, 0.5834], ["C", "3a", 0, 0, 0.6422], ["C", "3a", 0, 0, 0.701], ["C", "3a", 0, 0, 0.7794], ["C", "3a", 0, 0, 0.8187], ["C", "3a", 0, 0, 0.8971], ["C", "3a", 0, 0, 0.9363]], "relaxed_in": "r²SCAN", "starting_structure": "a calculated one from the Materials Project"}, "ground_state": {"method": "r²SCAN", "program": "dft", "energy_above_hull_meV_per_atom": 0, "magnetic_order": "none"}, "notes_on_the_results": {"notes": ["ε∞ is 6.61 and ε₀ is 9.93, and 1/ε∞ − 1/ε₀, as a mean over directions, is 0.0506. The longitudinal polar modes that screen most lie at about 121 meV.", "Electrons, at the zone-boundary point k = (0.5, 0, 0.5): the conductivity mass is 0.54, and α uses ⟨√m⟩² = 0.67, over 2 bands. Summed over the polar modes, α is 0.44, and with a mean phonon of 121 meV the length √(ħ/2mω) is 6.8 Å. The polaron is bound by 53.6 meV, and its mass is 0.60. With the band's anisotropy, the coupling adds to the polaron's mass, to first order, as α = 0.59 would in a round band. By direction and band, the masses run from about 0.24 to 6.1 or more, so one mass stands for them only roughly.", "Holes, at Γ: the conductivity mass is 1.6, and α uses ⟨√m⟩² = 1.6, over 3 bands. Summed over the polar modes, α is 0.68, and with a mean phonon of 121 meV the length √(ħ/2mω) is 4.5 Å. That is only a few atomic spacings, so the model's values are rough. The polaron is bound by 82.4 meV, and its mass is 1.9. With the band's anisotropy, the coupling adds to the polaron's mass, to first order, as α = 0.77 would in a round band. By direction and band, the masses run from about 0.20 to 12 or more, so one mass stands for them only roughly. The band is no ellipsoid, and by a rough estimate its warping could change the polaron's mass by a tenth to a fifth. None of these numbers for the holes counts as a value, since in some directions their band turns back short of the energy at which its mass is fitted, so that the fitted masses jump from one direction to the next.", "Each band within 0.12 eV of an edge is calculated out to 0.4 Å⁻¹ from it, and interpolated smoothly between the calculated directions. The conductivity mass is from the carriers' mean squared speed in those bands, by Boltzmann's weights. Their kT is set to two fifths of the phonons' energy, so that a parabolic band's current would be carried at that energy.", "For the coupling and the range of masses, a band is taken as a parabola in each direction, which understates α and the polaron's mass where it flattens further out. Where it doesn't reach the phonons' energy, the parabola is fitted where it comes nearest to that, and is rough. In the coupling, a split-off band counts by its Boltzmann factor at 300 K, or is left out if it's over 0.04 eV away and flat in some direction. A polaron's mass is the conductivity mass times the factor that Feynman's whole solution gives for the ellipsoid that best fits its band."]}, "run_times": {"this_property": ["r²SCAN DFPT Γ-point phonons, permittivity and Born charges with their ground state (34 atoms, 64 k-points, further k-points of its own for the field's response): 2.7 min on 16 vCPUs (AMD EPYC).", "r²SCAN single point with band energies, 2 runs (34 atoms, 64 k-points): 19 s (bands at 56 k-points) and 25 s (bands at 98 k-points) on 16 vCPUs (AMD EPYC).", "Together these used 55 vCPU-minutes."]}}